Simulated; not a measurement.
{"formula": "KBH4", "space_group": "P4_2/nmc", "property": "relaxed structure and ground state", "method": {"name": "LAK", "program": "VASP 6.6.1", "in_general": "The crystal is relaxed with density functional theory in VASP, a plane-wave PAW code, using LAK, a meta-GGA functional, with spin. DFT starts from a learned potential's guess (PET-MAD or PET-OMat) where that lies near the starting structure, and from the starting structure too where the guess goes far. A few collinear magnetic orders are tried wherever a moment survives, and the relaxation keeps the starting symmetry unless such an order lowers it. All this is at 0 K, for perfectly ordered crystals, without zero-point energy, spin–orbit coupling, a Hubbard U or long-range dispersion forces. VASP gives the energies, forces and stresses, and our own optimiser moves the atoms and the cell, with the stress corrected for the finite cutoff.", "caveats": ["At room temperature it is cubic, with its BH₄ ions oriented at random. This is the ordered tetragonal form that it takes when cold."]}, "structure": {"origin_choice": 2, "cell": {"a": 4.635, "c": 6.495}, "sites": [["K", "2a", 0.75, 0.25, 0.75], ["B", "2b", 0.75, 0.25, 0.25], ["H", "8g", 0.25, 0.5339, 0.6411]], "relaxed_in": "LAK", "starting_structure": "a measured one, of the deuterated compound, from the Crystallography Open Database", "before_relaxation": {"space_group": "P4_2/nmc", "origin_choice": 2, "cell": {"a": 4.684, "c": 6.571}, "sites": [["K", "2a", 0.75, 0.25, 0.75], ["B", "2b", 0.75, 0.25, 0.25], ["H", "8g", 0.25, 0.54, 0.644]]}}, "values": {"volume_Å3_per_atom": 11.63, "density_g_per_cm3": 1.28, "formation_energy_eV_per_atom": -0.499, "band_gap_eV": 6.44, "least_direct_gap_eV": 6.48, "magnetic_order": "none"}, "measured": ["Measured at an unlisted temperature: a = 4.684 Å and c = 6.571 Å (Renaudin et al., Journal of Alloys and Compounds 375, 98, 2004; COD 1533050). That crystal had deuterium in place of hydrogen. The relaxed volume is 3.2% smaller. In the measured cell, the relaxed fractional coordinates put every atom within 0.04 Å of its measured place."], "notes_on_the_results": {"notes": ["Relaxed KBH₄: space group P4_2/nmc, 12 atoms in the primitive cell, 11.63 Å³ per atom, 1.28 g/cm³", "Neighbours: K has 12 H (4 at 2.73 and 8 at 2.76 Å). B has 4 H at 1.23 Å. H has 1 B at 1.23 Å and 3 K (1 at 2.73 and 2 at 2.76 Å).", "Formation energy: −0.499 eV per atom, from bcc K (space group Im-3m), α-rhombohedral B (space group R-3m) and H₂ molecules.", "Magnetism: no moments survive from a start with parallel spins.", "Band gap (LAK): 6.44 eV, indirect, from Γ to M. The least direct gap is 6.48 eV, at a point near k = (0, 0, 0.17). Here k is in the reciprocal axes of the conventional cell."]}, "run_times": {"this_calculation": ["VASP, LAK single point, 2 runs (12 atoms): 46 s (150 k-points) and 52 s (36 k-points, spin-polarised, light settings) on 4 vCPUs (AMD EPYC).", "The learned potential PET-OMat, finite-difference Hessian to precondition DFT's relaxation (12 atoms): 9 s on 4 vCPUs (AMD EPYC).", "VASP, LAK relaxation (12 atoms, 36 k-points, 3 steps): 89 s on 4 vCPUs (AMD EPYC).", "VASP, LAK single point with band energies (12 atoms, 64 k-points, bands at 94 k-points): 3.6 min on 4 vCPUs (AMD EPYC).", "Together these used 27 vCPU-minutes."]}}